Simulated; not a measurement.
{"formula": "KVO2(IO3)2·H2O", "space_group": "P2_12_12_1", "property": "electric field gradients and quadrupole couplings", "method": {"name": "r²SCAN", "program": "dft", "known_error": "In our tests on 74 crystals, 83 quadrupole couplings of various elements lay typically 10% from the measured ones, and within 25% four times in five, though small ones can be far off."}, "notes": ["The gradients are for atoms at rest. Vzz is the tensor's principal value of largest size. A coupling is the size of eQVzz/h, for the isotope's tabulated quadrupole moment Q (Stone, IAEA, INDC(NDS)-0833, 2021). A site's number counts its element's sites in the structure's order.", "Spin–orbit coupling is left out, which can move the gradients at and beside I. In our tests it moved some heavy elements' by next to nothing, and Bi's in Bi₂Se₃ by over half.", "Our tests had no ²H. Where water or a CH₃, NH₃ or NH₄ group turns, a measured coupling is an average, and can be far smaller.", "The remaining notes are on the crystal's structure and ground state.", "In a chromate or an alkali metal's vanadate, the gap in r²SCAN can be too wide, as four were by 15 to 23% in our tests."], "caution": "Some of these results are doubtful; see the notes after them.", "structure": {"cell": {"a": 5.864, "b": 8.71, "c": 16.571}, "sites": [["K", "4a", 0.186, 0.1683, 0.2577], ["V", "4a", 0.2056, 0.4971, 0.5908], ["H", "4a", -0.0141, 0.0626, 0.6708], ["H", "4a", 0.1357, 0.1742, 0.7239], ["I", "4a", 0.1439, 0.8709, 0.0653], ["I", "4a", 0.2249, 0.2633, 0.9013], ["O", "4a", 0.0545, 0.1651, 0.6716], ["O", "4a", 0.0202, 0.4784, 0.363], ["O", "4a", 0.0214, 0.8707, 0.6296], ["O", "4a", 0.078, 0.0915, 0.9468], ["O", "4a", 0.0824, 0.6789, 0.1065], ["O", "4a", 0.0879, 0.3424, 0.511], ["O", "4a", 0.1101, 0.381, 0.0528], ["O", "4a", 0.1716, 0.5295, 0.6859], ["O", "4a", 0.1926, 0.8171, 0.3057]], "relaxed_in": "r²SCAN", "starting_structure": "a measured one from the Crystallography Open Database"}, "values": {"sites": {"K": {"Vzz_1e21_V_per_m2": 1.08, "asymmetry": 0.9, "isotope": "39K", "quadrupole_coupling_size_MHz": 1.58, "highest_NQR_line_MHz": 0.89}, "V": {"Vzz_1e21_V_per_m2": -6.8, "asymmetry": 0.73, "isotope": "51V", "quadrupole_coupling_size_MHz": 8.55, "highest_NQR_line_MHz": 1.73}, "H1": {"Vzz_1e21_V_per_m2": 3.52, "asymmetry": 0.09, "isotope": "2H", "quadrupole_coupling_size_MHz": 0.243, "highest_NQR_line_MHz": 0.188}, "H2": {"Vzz_1e21_V_per_m2": 2.96, "asymmetry": 0.08, "isotope": "2H", "quadrupole_coupling_size_MHz": 0.205, "highest_NQR_line_MHz": 0.158}, "I1": {"Vzz_1e21_V_per_m2": -55.8, "asymmetry": 0.27, "Vzz_axis": "at 50° to its shortest bond (to O)", "isotope": "127I", "quadrupole_coupling_size_MHz": 928, "highest_NQR_line_MHz": 274}, "I2": {"Vzz_1e21_V_per_m2": -58.1, "asymmetry": 0.33, "Vzz_axis": "at 56° to its shortest bond (to O)", "isotope": "127I", "quadrupole_coupling_size_MHz": 966, "highest_NQR_line_MHz": 284}, "O1": {"Vzz_1e21_V_per_m2": 10.5, "asymmetry": 0.98, "isotope": "17O", "quadrupole_coupling_size_MHz": 6.48, "highest_NQR_line_MHz": 1.72}, "O2": {"Vzz_1e21_V_per_m2": 14.9, "asymmetry": 0.21, "isotope": "17O", "quadrupole_coupling_size_MHz": 9.24, "highest_NQR_line_MHz": 2.75}, "O3": {"Vzz_1e21_V_per_m2": 14.1, "asymmetry": 0.21, "isotope": "17O", "quadrupole_coupling_size_MHz": 8.72, "highest_NQR_line_MHz": 2.59}, "O4": {"Vzz_1e21_V_per_m2": 13.1, "asymmetry": 0.35, "isotope": "17O", "quadrupole_coupling_size_MHz": 8.11, "highest_NQR_line_MHz": 2.38}, "O5": {"Vzz_1e21_V_per_m2": 14.9, "asymmetry": 0.43, "isotope": "17O", "quadrupole_coupling_size_MHz": 9.25, "highest_NQR_line_MHz": 2.68}, "O6": {"Vzz_1e21_V_per_m2": 13.0, "asymmetry": 0.24, "isotope": "17O", "quadrupole_coupling_size_MHz": 8.02, "highest_NQR_line_MHz": 2.38}, "O7": {"Vzz_1e21_V_per_m2": -4.0, "asymmetry": 0.54, "isotope": "17O", "quadrupole_coupling_size_MHz": 2.47, "highest_NQR_line_MHz": 0.706}, "O8": {"Vzz_1e21_V_per_m2": 4.93, "asymmetry": 0.48, "isotope": "17O", "quadrupole_coupling_size_MHz": 3.05, "highest_NQR_line_MHz": 0.879}, "O9": {"Vzz_1e21_V_per_m2": 14.4, "asymmetry": 0.17, "isotope": "17O", "quadrupole_coupling_size_MHz": 8.9, "highest_NQR_line_MHz": 2.66}}}, "ground_state": {"method": "r²SCAN", "program": "dft", "energy_above_hull_meV_per_atom": 0, "magnetic_order": "none"}, "notes_on_the_results": {"notes": ["By Löwdin's projections, I1's p orbital along the axis of Vzz holds 1.12 electrons, and the two across it 0.84 each on average; I2's p orbital along the axis of Vzz holds 1.16 electrons, and the two across it 0.83 each on average. These counts move charge from anions to cations, so they compare only between sites with like neighbours, and to about 0.03 electron. In our tests such counts followed large changes of a gradient, but not always those of about 10%.", "Where the asymmetry is near 1, Vzz's sign and axis say little."]}, "run_times": {"this_property": ["r²SCAN single point with electric field gradients (60 atoms, 60 k-points): 73 s on 16 vCPUs (Intel Xeon).", "r²SCAN single point (60 atoms, 60 k-points): 1.8 min on 16 vCPUs (Intel Xeon).", "Together these used 49 vCPU-minutes."]}}